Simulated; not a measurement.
{"formula": "Pr3Pt4", "space_group": "R-3", "property": "Bader charges", "method": {"name": "r²SCAN, with Bader's analysis of the density", "program": "our DFT code", "known_error": "In our tests on ten compounds of lanthanides with 4f in the core, our DFT code's charge on the lanthanide was 0.03 to 0.08 e higher than VASP's, and no other element's differed by more."}, "notes": ["Sites are numbered by element in the order of the structure's list, and are given only where an element's atoms differ by 0.05 e or more.", "A Bader charge is not an oxidation state: in a salt it's usually smaller, and in an alloy it also counts how the atoms share the space.", "Our own script averages the atoms' charges, and gives any maximum of the density on a bond between two like atoms of a non-metal or metalloid to those atoms.", "Electrons between the atoms, as in an electride, count as an atom's unless the density has a maximum there.", "The values leave out spin–orbit coupling.", "The remaining notes are on the crystal's structure and ground state.", "Pr is calculated as trivalent, with its 4f electrons held in the core, so their moment and levels are left out. Its PAW file is pslibrary's, regenerated with an added f projector that was set by agreement with VASP.", "The ground state's values with spin–orbit coupling are our DFT code's without it, plus the changes that VASP finds in r²SCAN, since our DFT code can't add it with our PAW files that hold 4f electrons in the core."], "values": {"mean_charges_e": {"Pr": 1.64, "Pt": -1.23}, "charges_of_unlike_sites_e": {"Pt1": -1.22, "Pt2": -1.11, "Pt3": -1.25}, "mean_basin_volumes_Å3": {"Pr": 18.9, "Pt": 25.7}}, "structure": {"cell": {"a": 13.781, "c": 5.826}, "sites": [["Pr", "18f", 0.0435, 0.2089, 0.24], ["Pt", "3a", 0, 0, 0], ["Pt", "3b", 0, 0, 0.5], ["Pt", "18f", 0.0542, 0.4451, 0.3882]], "relaxed_in": "r²SCAN", "starting_structure": "a calculated one from the Materials Project"}, "ground_state": {"method": "r²SCAN", "program": "our DFT code", "energy_above_hull_meV_per_atom": 17, "magnetic_order_without_4f_moments": "none"}, "run_times": {"this_property": ["Our DFT code, r²SCAN single point with Bader charges (14 atoms, 320 k-points): 14 s on 16 vCPUs (AMD EPYC)."]}}